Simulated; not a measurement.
{"fragment": "Si(CH3)2(OC(CH3)(CHC(CH3)(O)))", "formula": "SiC7H13O2", "face": "Ru(0001)", "about": "Part of a network of reactions for the thermal atomic layer deposition of Ru on itself. The slab was cut from the crystal at rev-vdW-DF2's lattice (a = 2.711, c = 4.276 Å), and is 6.4 Å thick, with its lowest 50% of atoms held. In rev-vdW-DF2's tests of this slab with Cl, CO and an adatom, a finer k-mesh than the energies' moved an energy of adsorption by up to 0.01 eV (0.5%), a wider cell (where the site was the same) by 0.01 eV (0.6%), and more held layers by 0.07 eV (3.3%), where the percentages are of those energies' mean size.", "method": "Plane-wave PAW DFT. rev-vdW-DF2 made the structures and vibrations, from starts that learned potentials proposed, and r²SCAN+rVV10, optB88-vdW and RPBE are single points on those structures. optB88-vdW is close kin to rev-vdW-DF2, so their agreement shows little, and RPBE has no dispersion, so it binds large fragments too weakly. A star marks what is adsorbed. Each fragment is alone in its cell on a clean face, where a film that grows is crowded and rough. Energies are electronic, with no zero-point energy unless they say so. The slab is Ru100, with its lowest 50 atoms held, in a cell of 1.59 nm² by 25 Å, with a dipole correction. Its k-mesh is 2×2 shifted for structures and 3×3 shifted for energies, which are extrapolated from a Gaussian smearing of 0.2 eV. Each energy had a search for lower electronic states. rev-vdW-DF2's also tested for a magnet, and the other methods have spin only where it found one. Free molecules and solids were relaxed in rev-vdW-DF2 too, in cells and meshes of their own, and each method has one cutoff for them and the slab. Atoms count as bonded within 1.22 times the sum of their covalent radii plus 0.1 Å, and hollows of different stacking aren't told apart. Wavenumbers are with the slab held still, so by the reduced mass the stretch of a bond to one of its atoms is too low, by up to about half where that atom is much the lighter.", "search": "The learned potential PET-MAD relaxed 112 starts, which were made by docking it at random sites. It then tried 96 changes to the lowest. Another learned potential relaxed 144 more starts. DFT relaxed 4 of the proposed structures.", "known_errors": ["Against 9 binding energies of H, O and small molecules on Ru, Rh and Ir, derived from measurements, the mean absolute error was 0.33 eV (29% of the mean size) in rev-vdW-DF2, 0.49 (43%) in r²SCAN+rVV10, 0.33 (29%) in optB88-vdW and 0.29 (25%) in RPBE. In rev-vdW-DF2, all of them were too strong. RPBE's error is mostly that of NH₃ and two alkanes, which it binds too weakly or not at all. In rev-vdW-DF2, 7 differences between them of over 0.2 eV (0.61 on average) were 25% off, and 100% had the right sign. So rev-vdW-DF2 missed our pass mark (0.2 eV and 25%, with differences under 50% off and 85% right in sign). Trends between faces are barely tested. No measured case had a halogen, a precursor or a large ligand, or was on Mo or a compound.", "A random 75 early fragments were searched again, about three times as hard and from another seed. In rev-vdW-DF2 that found a state over 0.1 eV lower (3% of a mean formation energy) in 6 of them, by at most 0.8 eV. The larger ones among them had had about 50 to 65 starts on PET-MAD, where later ones have 112."], "first_starts_that_became_something_else_on_PET-MAD": {"[CH3][C]([O])[CH]1[C]2([CH3])[O][Si]12([CH3])[CH3]*": 3}, "formation_energy_eV": {"reaction": "7 CH4(g) + 2 H2O(g) + SiH4(g) → Si(CH3)2(OC(CH3)(CHC(CH3)(O)))* + 11.5 H2(g)", "rev-vdW-DF2": 2.46, "r²SCAN+rVV10": 2.66, "optB88-vdW": 2.46, "RPBE": 6.41, "range": "3.95 eV, 113% of their mean size (0.20 eV without RPBE)", "signs": "agree"}, "in_rev-vdW-DF2": {"bonded": "O to 1 Ru (×2); C to 1 Ru (×3); Si to 3 Ru", "bonds_to_the_slab_Å": {"O6–Ru(s)": [2.04], "C7–Ru(s)": [2.21], "C9–Ru(s)": [2.2], "O14–Ru(s)": [2.29], "Si15–Ru(s)": [2.38, 2.76, 2.96], "C16–Ru(s)": [2.54]}, "own_bonds_Å": {"C1–C5": 1.5, "C5–O6": 1.32, "C5–C7": 1.42, "C7–C9": 1.5, "C9–C10": 1.52, "C9–O14": 1.46, "O14–Si15": 1.76, "Si15–C16": 1.92, "Si15–C20": 1.89}, "bader_charge_e": -0.46, "bader_charges_e": {"C1": -0.01, "C5": 0.62, "O6": -1.07, "C7": -0.12, "C9": 0.28, "C10": 0.01, "O14": -1.24, "Si15": 2.19, "C16": -0.74, "C20": -0.69}, "work_function_eV": {"clean": 5.29, "with_it": 4.5}, "d_band_centre_of_the_bonded_atoms_when_clean_eV": -1.46, "largest_move_of_a_slab_atom_Å": 0.07, "wavenumbers_cm-1": "78 89 96 106 122 138 171 180 209 218 221 237 246 258 275 286 304 313 340 356 431 447 502 554 589 605 634 670 689 730 748 765 812 824 885 913 968 977 1006 1034 1146 1156 1223 1277 1285 1291 1335 1344 1356 1387 1389 1401 1403 1421 1431 1438 2523 2675 2891 2929 2935 2943 3002 3009 3016 3025 3040 3042 3051", "poses_and_their_eV_above_it_on_the_structures_mesh": [["C to 1 Ru (×3); O to 2 Ru; O to 1 Ru; Si to 3 Ru", -0.02], ["O to 1 Ru (×2); C to 1 Ru (×3); Si to 3 Ru", 0.0]], "structure_Å": "C1 0.00 0.00 2.82; H2 0.34 0.43 3.77; H3 -0.37 -1.02 2.97; H4 0.94 -0.05 2.20; C5 -1.03 0.92 2.23; O6 -0.63 2.17 2.04; C7 -2.40 0.55 2.17; H8 -2.67 -0.39 2.67; C9 -3.50 1.56 2.09; C10 -3.44 2.66 3.14; H11 -4.20 3.43 2.97; H12 -2.45 3.13 3.10; H13 -3.59 2.22 4.14; O14 -4.71 0.75 2.21; Si15 -6.32 1.46 2.12; C16 -7.34 -0.10 2.60; H17 -6.65 -0.74 3.17; H18 -7.81 -0.84 1.88; H19 -8.18 0.22 3.22; C20 -6.70 2.59 3.58; H21 -6.36 2.14 4.54; H22 -6.26 3.59 3.48; H23 -7.79 2.71 3.62; Ru(s) -0.69 2.43 0.01; Ru(s) -2.04 0.05 0.05; Ru(s) -3.44 2.39 0.05; Ru(s) -4.77 0.06 0.03; Ru(s) -6.16 2.45 -0.03; Ru(s) -7.49 0.04 0.07"}, "run_times": ["a search for a fragment's poses with the learned potential PET-MAD (123 atoms): 801 s on 16 vCPUs (AMD EPYC).", "relaxations with a learned potential, and not DFT (123 atoms): 44 s on one shared H100.", "rev-vdW-DF2 relaxation of a slab, 5 runs (100 to 123 atoms): 82 to 1,116 s each on 16 vCPUs (AMD EPYC, Intel Xeon).", "rev-vdW-DF2 single point on a slab, with a search for lower electronic states, 4 runs (100 to 123 atoms): 47 to 2,661 s each on 16 vCPUs (AMD EPYC, Intel Xeon).", "r²SCAN+rVV10 single point on a slab, with a search for lower electronic states, 2 runs (100 to 123 atoms): 266 to 845 s each on 16 vCPUs (AMD EPYC, Intel Xeon).", "optB88-vdW single point on a slab, with a search for lower electronic states, 2 runs (100 to 123 atoms): 78 to 182 s each on 16 vCPUs (AMD EPYC).", "RPBE single point on a slab, with a search for lower electronic states, 2 runs (100 to 123 atoms): 54 to 195 s each on 16 vCPUs (AMD EPYC, Intel Xeon).", "rev-vdW-DF2 force constants of an adsorbate by finite differences in the DFT code, 4 runs (123 atoms): 1,120 to 4,128 s each on 16 vCPUs (AMD EPYC, Intel Xeon)."]}